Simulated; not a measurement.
{"formula": "LaPd3PtB", "space_group": "P6/mmm", "property": "Bader charges", "method": {"name": "r²SCAN, with Bader's analysis of the density", "program": "our DFT code", "known_error": "In our tests on over 100 crystals, our DFT code's and VASP's mean charges of an element differed by 0.01 e in the median, and by about 0.3 e at most, in perchlorates, where our DFT code's match a calculation with all the electrons."}, "notes": ["A Bader charge is not an oxidation state: in a salt it's usually smaller, and in an alloy it also counts how the atoms share the space.", "Our own script averages the atoms' charges, and gives any maximum of the density on a bond between two like atoms of a non-metal or metalloid to those atoms.", "Electrons between the atoms, as in an electride, count as an atom's unless the density has a maximum there.", "The values leave out spin–orbit coupling."], "values": {"mean_charges_e": {"La": 1.65, "Pd": -0.34, "Pt": -0.71, "B": 0.07}, "mean_basin_volumes_Å3": {"La": 20.5, "Pd": 16.8, "Pt": 20.9, "B": 7.4}}, "structure": {"cell": {"a": 5.477, "c": 7.64}, "sites": [["La", "1a", 0, 0, 0], ["La", "1b", 0, 0, 0.5], ["Pd", "6i", 0.5, 0, 0.303], ["Pt", "2c", "1/3", "2/3", 0], ["B", "2d", "1/3", "2/3", 0.5]], "relaxed_in": "r²SCAN", "starting_structure": "a calculated one from the Open Quantum Materials Database"}, "ground_state": {"method": "r²SCAN", "program": "our DFT code", "energy_above_hull_meV_per_atom": 34, "magnetic_order": "none"}, "run_times": {"this_property": ["Our DFT code, r²SCAN single point with Bader charges (12 atoms, 567 k-points): 37 s on 4 vCPUs (AMD EPYC)."]}}